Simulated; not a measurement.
{"series": "Selective deposition: Mo(PhEt)₂ [bis(ethylbenzene)molybdenum], after each inhibitor, on two surfaces. The first is bare TiN(100), and the second is amorphous Al₂O₃ with 7.2 OH per nm²", "what_changes": "the inhibitor", "about": "These values are gathered from the members' own records, and the series may have further members that aren't given here. A pair of members is compared in the methods that have both. The methods disagree on it if two put it in opposite orders, each by more than any stated margin, and it's otherwise too close to tell if one is within that margin. Signs are counted likewise. A percentage is null where the mean size is within the margin. Agreement between methods doesn't show that they're right.", "quantities": [{"quantity": "the inhibitor's binding energy on the first clean surface less that on the second, in eV, which is negative where the first binds it more strongly", "methods_and_checks": ["Plane-wave PAW DFT, on periodic slabs. Learned potentials quenched any glass and proposed the poses and paths, and r²SCAN+rVV10 refined the lowest, so it gives the structures, bond lengths and charges. The other functionals' energies are single points on those structures, with hybrids only where the slab has a gap. A lower pose or path may exist, and only a few sorts of first reaction were searched. This method's transition states missed our check against measurements: r²SCAN+rVV10 put 18 of 19, mostly of small molecules on silicon and metals, lower against the gas than experiments do, and was off by 0.38 eV on average (76% of their mean size, or 3.7 decades in a rate at 250 °C), and rev-vdW-DF2 by 0.30 eV (59%). A second check judged r²SCAN+rVV10's mean errors by pass marks that we fixed beforehand. Its measurements are mostly of small molecules, and its desorptions mostly of weakly bound ones, near 200 K. The 55 free-energy barriers to desorption from metals were 22% off, mostly too high, which passes, but is no better than guessing one value for all (rev-vdW-DF2 was 30% off, mostly too low, and misses). Without Au and Ag r²SCAN+rVV10's error is 32%, which would miss. The 31 on bare oxides and graphite were 18% off, which passes (rev-vdW-DF2 was 29% off, and misses). The 20 prefactors of desorption were 1.5 decades off, mostly too high, which only just passes, but is no better than guessing one value for all. The 16 free-energy barriers to a first reaction on metals were 26% off, mostly too low, which misses (rev-vdW-DF2 was 26% off, mostly too low, and misses). The 14 free-energy barriers to a layer's decomposition on metals were 51% off, mostly too high, which misses, and is no better than guessing one value for all (rev-vdW-DF2 was 50% off, and misses). The worst was four times too high, in a perfect layer that left its fragments no free site, and 3 more layers gave no value. The 10 chances that a precursor reacts at a collision were 4.2 decades off, too high in 8, which misses, and is no better than guessing one value for all (rev-vdW-DF2 was 4.0 decades off, too high in 8, and misses). About half of those references are our estimates from the dose that saturates a face, whereas the calculation is for its best site. The 12 chances that H₂ or CH₄ reacts at a collision with a metal were 1.6 decades off, too high in 12, which passes (rev-vdW-DF2 was 1.0 decades off, too high in 10, and passes). The 43 full layers' densities were 27% off, which misses. On metals the outcome was right for 42 of 43 molecules that react on heating, and 18 of 27 that leave whole, which misses. Another 5 of its slowest cases hadn't ended. No rate was checked for a precursor of Mo, Ru or Hf, on a native oxide, or for any precursor on a layer. These are calculated steps on ideal slabs, and no forecast of whether or where a film grows, even where the methods agree. A rule that we built on such steps called 22 of 50 published cases of selective deposition rightly (44%), where always saying “no selectivity” gets 25."], "members": [{"member": "AcOH [acetic acid]", "note": "Its binding on TiN(100) has these doubts. The program warned of the electronic state or energy of the bound molecule (density in vacuum). Its binding on Al₂O₃ has these doubts. One of the face's protons moved to, or well towards, another atom under the bound molecule. The binding includes that, and no barrier to it was searched for.", "r²SCAN+rVV10": 0.29, "rev-vdW-DF2": 0.28, "optB88-vdW": 0.3}, {"member": "BuPO₃H₂ [butylphosphonic acid]", "note": "Its binding on TiN(100) has these doubts. The bound molecule's P has become five-fold, by a covalent bond to the face's N. The binding includes that addition, and no barrier to it was searched for.", "r²SCAN+rVV10": 0.81, "rev-vdW-DF2": 0.93, "optB88-vdW": 1.03}, {"member": "EtOH [ethanol]", "r²SCAN+rVV10": 0.28, "rev-vdW-DF2": 0.26, "optB88-vdW": 0.31}, {"member": "Hacac [acetylacetone (enol)]", "r²SCAN+rVV10": -0.75, "rev-vdW-DF2": -0.43, "optB88-vdW": -0.42}, {"member": "SiMe₂(NMe₂)₂ [bis(dimethylamino)dimethylsilane]", "r²SCAN+rVV10": -0.02, "rev-vdW-DF2": 0.09, "optB88-vdW": 0.17}, {"member": "SiMe₃(NMe₂) [(dimethylamino)trimethylsilane]", "r²SCAN+rVV10": -0.03, "rev-vdW-DF2": 0.06, "optB88-vdW": 0.11}, {"member": "aniline", "r²SCAN+rVV10": 0.1, "rev-vdW-DF2": 0.16, "optB88-vdW": 0.21}, {"member": "butanal", "note": "Its binding on Al₂O₃ has these doubts. One of the face's protons moved to, or well towards, another atom under the bound molecule. The binding includes that, and no barrier to it was searched for.", "r²SCAN+rVV10": -0.39, "rev-vdW-DF2": -0.15, "optB88-vdW": -0.2}, {"member": "hexyne [3-hexyne]", "note": "Its binding on Al₂O₃ has these doubts. One of the face's protons moved to, or well towards, another atom under the bound molecule. The binding includes that, and no barrier to it was searched for.", "r²SCAN+rVV10": -0.3, "rev-vdW-DF2": -0.05, "optB88-vdW": -0.05}, {"member": "pyridine", "note": "Its binding on Al₂O₃ has these doubts. One of the face's protons moved to, or well towards, another atom under the bound molecule. The binding includes that, and no barrier to it was searched for.", "r²SCAN+rVV10": 0.13, "rev-vdW-DF2": 0.4, "optB88-vdW": 0.41}], "agreement": {"margin": 0.05, "all methods": {"on_each_member's_sign": {"agree": 7, "disagree": 0, "too_close_to_tell": 3}, "on_each_pair's_order": {"agree": 39, "disagree": 2, "too_close_to_tell": 4}}, "rev-vdW-DF2 against r²SCAN+rVV10": {"on_each_member's_sign": {"agree": 7, "disagree": 0, "too_close_to_tell": 3}, "on_each_pair's_order": {"agree": 40, "disagree": 2, "too_close_to_tell": 3}, "mean_difference": 0.143, "mean_absolute_difference_as_percent_of_the_mean_size": 48.1, "mean_absolute_difference_in_changes_between_members_as_percent_of_their_mean_size": 28.8}, "optB88-vdW against r²SCAN+rVV10": {"on_each_member's_sign": {"agree": 7, "disagree": 0, "too_close_to_tell": 3}, "on_each_pair's_order": {"agree": 39, "disagree": 2, "too_close_to_tell": 4}, "mean_difference": 0.175, "mean_absolute_difference_as_percent_of_the_mean_size": 56.5, "mean_absolute_difference_in_changes_between_members_as_percent_of_their_mean_size": 25.0}}}]}